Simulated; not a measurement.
{"series": "RhCp(CO)* → Rh(Cp)* + CO* (Cp is cyclopentadienyl, C5H5), on the clean faces of conductors", "what_changes": "the face", "about": "These values are gathered from the members' own records, and the series may have further members that aren't given here. A pair of members is compared in the methods that have both. The methods disagree on it if two put it in opposite orders, each by more than any stated margin, and it's otherwise too close to tell if one is within that margin. Signs are counted likewise. A percentage is null where the mean size is within the margin. Agreement between methods doesn't show that they're right.", "quantities": [{"quantity": "the reaction's energy, in eV", "methods_and_checks": ["Plane-wave PAW DFT. rev-vdW-DF2 made the structures and vibrations, from starts that learned potentials proposed, and r²SCAN+rVV10, optB88-vdW and RPBE are single points on those structures. optB88-vdW is close kin to rev-vdW-DF2, so their agreement shows little, and RPBE has no dispersion, so it binds large fragments too weakly. A star marks what is adsorbed. Each fragment is alone in its cell on a clean face, where a film that grows is crowded and rough. Energies are electronic, with no zero-point energy unless they say so. Against 9 binding energies of H, O and small molecules on Ru, Rh and Ir, derived from measurements, the mean absolute error was 0.33 eV (29% of the mean size) in rev-vdW-DF2, 0.49 (43%) in r²SCAN+rVV10, 0.33 (29%) in optB88-vdW and 0.29 (25%) in RPBE. In rev-vdW-DF2, all of them were too strong. RPBE's error is mostly that of NH₃ and two alkanes, which it binds too weakly or not at all. In rev-vdW-DF2, 7 differences between them of over 0.2 eV (0.61 on average) were 25% off, and 100% had the right sign. So rev-vdW-DF2 missed our pass mark (0.2 eV and 25%, with differences under 50% off and 85% right in sign). Trends between faces are barely tested. No measured case had a halogen, a precursor or a large ligand, or was on Mo or a compound. In all 26 whole reactions that were checked against tabulated enthalpies (of metal halides, carbonyls and RuO₄), all four methods put the way from the gaseous precursor to the film too far uphill, by a mean 1.6 to 1.9 eV a molecule (47% to 57% of the mean size). Their spread doesn't show this error, and how it's shared among the steps is unknown."], "members": [{"member": "MnP-type RhSi(011)", "rev-vdW-DF2": -0.11, "r²SCAN+rVV10": -0.08, "optB88-vdW": -0.12, "RPBE": -0.27}, {"member": "Rh(100)", "note": "RhCp(CO)* has a ligand that touches its Rh only by another atom than the usual C, which is 2.82 Å away. RhCp(CO)* has a ring that lies on the slab, and holds its Rh by only one carbon, so it's well on the way to splitting.", "rev-vdW-DF2": 0.03, "r²SCAN+rVV10": 0.18, "optB88-vdW": -0.09, "RPBE": -0.85}, {"member": "Rh(111)", "note": "RhCp(CO)* has a ring that lies on the slab, and holds its Rh by only one carbon, so it's well on the way to splitting.", "rev-vdW-DF2": 0.0, "r²SCAN+rVV10": 0.11, "optB88-vdW": -0.04, "RPBE": -0.66}, {"member": "Rh(211)", "note": "RhCp(CO)* has a ring that lies on the slab, and holds its Rh by only one carbon, so it's well on the way to splitting. Rh(Cp)* has a ring that lies on the slab, and holds its Rh by only one carbon, so it's well on the way to splitting.", "rev-vdW-DF2": -0.15, "r²SCAN+rVV10": -0.14, "optB88-vdW": -0.15, "RPBE": -0.25}, {"member": "RhAl(110)", "rev-vdW-DF2": -0.04, "r²SCAN+rVV10": -0.06, "optB88-vdW": -0.05, "RPBE": -0.23}], "agreement": {"margin": 0.05, "all methods but RPBE": {"on_each_member's_sign": {"agree": 2, "disagree": 1, "too_close_to_tell": 2}, "on_each_pair's_order": {"agree": 4, "disagree": 0, "too_close_to_tell": 6}}, "all methods": {"on_each_member's_sign": {"agree": 2, "disagree": 2, "too_close_to_tell": 1}, "on_each_pair's_order": {"agree": 0, "disagree": 7, "too_close_to_tell": 3}}, "r²SCAN+rVV10 against rev-vdW-DF2": {"on_each_member's_sign": {"agree": 2, "disagree": 0, "too_close_to_tell": 3}, "on_each_pair's_order": {"agree": 6, "disagree": 0, "too_close_to_tell": 4}, "mean_difference": 0.056, "mean_absolute_difference_as_percent_of_the_mean_size": 97.0, "mean_absolute_difference_in_changes_between_members_as_percent_of_their_mean_size": 93.6}, "optB88-vdW against rev-vdW-DF2": {"on_each_member's_sign": {"agree": 2, "disagree": 0, "too_close_to_tell": 3}, "on_each_pair's_order": {"agree": 5, "disagree": 0, "too_close_to_tell": 5}, "mean_difference": -0.036, "mean_absolute_difference_as_percent_of_the_mean_size": 54.5, "mean_absolute_difference_in_changes_between_members_as_percent_of_their_mean_size": 57.4}, "RPBE against rev-vdW-DF2": {"on_each_member's_sign": {"agree": 2, "disagree": 0, "too_close_to_tell": 3}, "on_each_pair's_order": {"agree": 0, "disagree": 5, "too_close_to_tell": 5}, "mean_difference": -0.398, "mean_absolute_difference_as_percent_of_the_mean_size": 603.0, "mean_absolute_difference_in_changes_between_members_as_percent_of_their_mean_size": 438.3}}}, {"quantity": "the barrier, as the rise from the reactants to the highest of them, the top and the products, in eV", "methods_and_checks": ["Plane-wave PAW DFT. rev-vdW-DF2 made the structures and vibrations, from starts that learned potentials proposed, and r²SCAN+rVV10, optB88-vdW and RPBE are single points on those structures. optB88-vdW is close kin to rev-vdW-DF2, so their agreement shows little, and RPBE has no dispersion, so it binds large fragments too weakly. A star marks what is adsorbed. Each fragment is alone in its cell on a clean face, where a film that grows is crowded and rough. Energies are electronic, with no zero-point energy unless they say so. Against 15 barriers of small molecules on Ru, Rh, Ir and NiAl, derived from measurements (three are those of functionals that match molecular beams, one of them RPBE), the mean absolute error was 0.41 eV (46% of the mean size) in rev-vdW-DF2, 0.50 (55%) in r²SCAN+rVV10, 0.35 (39%) in optB88-vdW and 0.16 (18%) in RPBE. On average rev-vdW-DF2 put the 7 from the gas 0.56 eV (77%) too low, the 5 splittings on the surface 0.29 eV (31%) too low and the 3 recombinations 0.28 eV (22%) too high. In rev-vdW-DF2, 29 differences between them of over 0.2 eV (0.87 on average) were 58% off, and 86% had the right sign. So rev-vdW-DF2 missed our pass mark (0.2 eV and 25%, with differences under 50% off and 85% right in sign). RPBE met it. Trends between faces are barely tested. No measured case had a halogen, a precursor or a large ligand, or was on Mo or a silicide. In all 26 whole reactions that were checked against tabulated enthalpies (of metal halides, carbonyls and RuO₄), all four methods put the way from the gaseous precursor to the film too far uphill, by a mean 1.6 to 1.9 eV a molecule (47% to 57% of the mean size). Their spread doesn't show this error, and how it's shared among the steps is unknown."], "members": [{"member": "MnP-type RhSi(011)", "rev-vdW-DF2": 0.05, "r²SCAN+rVV10": 0.04, "optB88-vdW": 0.03, "RPBE": 0.0}, {"member": "Rh(100)", "note": "RhCp(CO)* has a ligand that touches its Rh only by another atom than the usual C, which is 2.82 Å away. RhCp(CO)* has a ring that lies on the slab, and holds its Rh by only one carbon, so it's well on the way to splitting.", "rev-vdW-DF2": 0.08, "r²SCAN+rVV10": 0.18, "optB88-vdW": 0.05, "RPBE": 0.0}, {"member": "Rh(111)", "note": "RhCp(CO)* has a ring that lies on the slab, and holds its Rh by only one carbon, so it's well on the way to splitting.", "rev-vdW-DF2": 0.23, "r²SCAN+rVV10": 0.31, "optB88-vdW": 0.14, "RPBE": 0.0}, {"member": "Rh(211)", "note": "RhCp(CO)* has a ring that lies on the slab, and holds its Rh by only one carbon, so it's well on the way to splitting. Rh(Cp)* has a ring that lies on the slab, and holds its Rh by only one carbon, so it's well on the way to splitting.", "rev-vdW-DF2": 0.36, "r²SCAN+rVV10": 0.35, "optB88-vdW": 0.37, "RPBE": 0.34}, {"member": "RhAl(110)", "rev-vdW-DF2": 0.5, "r²SCAN+rVV10": 0.51, "optB88-vdW": 0.51, "RPBE": 0.5}], "agreement": {"margin": 0.05, "all methods but RPBE": {"on_each_member's_sign": {"agree": 3, "disagree": 0, "too_close_to_tell": 2}, "on_each_pair's_order": {"agree": 8, "disagree": 0, "too_close_to_tell": 2}}, "all methods": {"on_each_member's_sign": {"agree": 2, "disagree": 0, "too_close_to_tell": 3}, "on_each_pair's_order": {"agree": 6, "disagree": 0, "too_close_to_tell": 4}}, "r²SCAN+rVV10 against rev-vdW-DF2": {"on_each_member's_sign": {"agree": 4, "disagree": 0, "too_close_to_tell": 1}, "on_each_pair's_order": {"agree": 8, "disagree": 0, "too_close_to_tell": 2}, "mean_difference": 0.034, "mean_absolute_difference_as_percent_of_the_mean_size": 17.2, "mean_absolute_difference_in_changes_between_members_as_percent_of_their_mean_size": 26.3}, "optB88-vdW against rev-vdW-DF2": {"on_each_member's_sign": {"agree": 3, "disagree": 0, "too_close_to_tell": 2}, "on_each_pair's_order": {"agree": 9, "disagree": 0, "too_close_to_tell": 1}, "mean_difference": -0.024, "mean_absolute_difference_as_percent_of_the_mean_size": 13.1, "mean_absolute_difference_in_changes_between_members_as_percent_of_their_mean_size": 20.3}, "RPBE against rev-vdW-DF2": {"on_each_member's_sign": {"agree": 2, "disagree": 0, "too_close_to_tell": 3}, "on_each_pair's_order": {"agree": 7, "disagree": 0, "too_close_to_tell": 3}, "mean_difference": -0.076, "mean_absolute_difference_as_percent_of_the_mean_size": 31.1, "mean_absolute_difference_in_changes_between_members_as_percent_of_their_mean_size": 44.1}}}]}